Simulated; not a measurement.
{"formula": "TbH2Br", "space_group": "R-3m", "property": "Seebeck coefficient against doping and temperature", "of": {"carriers": "electrons"}, "method": {"name": "Boltzmann equation at a constant relaxation time, on HSE06's bands without spin–orbit coupling, as our own script fitted them to its levels and r²SCAN's", "program": "Our DFT code and BoltzTraP2 26.3.1", "known_error": "In our only tests with gaps over 1 eV in r²SCAN, on three oxides and TiCoSb, whose gaps reach 2.2 eV, it fell short of all 14 measured coefficients, typically by a third. Those tests were with spin–orbit coupling. Our checks add no k-points between the lines that a note describes, so a value can occasionally be off by several times what they show, above all where many bands cross near an edge, as in a supercell."}, "notes": ["Each mass is that of one parabolic band with as many electrons and the same conductivity or Seebeck coefficient.", "The values without an axis are for grains of all orientations side by side.", "While one sign of carrier conducts, the coefficient depends on how the relaxation time changes with energy, and not on its length. The second set of values has scattering in proportion to the density of states, which in doped crystals missed measurements by more, nearly always falling short, and sometimes had the wrong sign.", "Doping only moves the Fermi level in the static crystal's bands, which is crude at 10²¹ per cm³. Phonon drag and polarons are left out, and whether the crystal can be so doped or so heated isn't calculated.", "The remaining notes are on the crystal's structure and ground state.", "Tb is calculated as trivalent, with its 4f electrons held in the core, so their moment and levels are left out. Its PAW file is pslibrary's, regenerated with an added f projector that was set by agreement with VASP.", "The gap in r²SCAN+rVV10 is typically 20 to 30% too narrow, by our tests."], "caution": "Some of these results are doubtful; see the notes after them.", "values": {"net_doping_per_cm3": [1e+18, 1e+19, 1e+20, 1e+21], "seebeck_coefficient_microvolt_per_K": {"300 K": [-620, -423, -237, -101], "600 K": [-736, -538, -342, -164], "900 K": [-790, -592, -394, -204]}, "seebeck_coefficient_with_scattering_by_density_of_states_microvolt_per_K": {"300 K": [-541, -343, -154, -42], "600 K": [-652, -454, -260, -104], "900 K": [-727, -529, -333, -161]}, "seebeck_coefficient_by_axis_microvolt_per_K": {"a": {"300 K": [-624, -427, -241, -106], "600 K": [-744, -546, -351, -173], "900 K": [-800, -602, -405, -215]}, "c": {"300 K": [-610, -412, -225, -87], "600 K": [-709, -511, -315, -132], "900 K": [-749, -551, -353, -158]}}, "conductivity_over_relaxation_time_1e18_per_ohm_m_s": {"300 K": [0.037, 0.37, 3.6, 27], "600 K": [0.028, 0.28, 2.8, 24], "900 K": [0.024, 0.24, 2.4, 22]}, "conductivity_over_relaxation_time_by_axis_1e18_per_ohm_m_s": {"a": {"300 K": [0.041, 0.41, 3.9, 31], "600 K": [0.032, 0.32, 3.2, 29], "900 K": [0.028, 0.28, 2.8, 27]}, "c": {"300 K": [0.031, 0.31, 2.9, 20], "600 K": [0.02, 0.2, 2.0, 16], "900 K": [0.015, 0.15, 1.4, 12]}}, "fermi_level_above_the_conduction_band_bottom_eV": {"300 K": [-0.12, -0.06, 0.01, 0.1], "600 K": [-0.31, -0.19, -0.07, 0.08], "900 K": [-0.52, -0.35, -0.17, 0.03]}, "conductivity_mass_in_electron_masses": {"300 K": [0.75, 0.76, 0.79, 1.0], "600 K": [1.0, 1.0, 1.0, 1.2], "900 K": [1.2, 1.2, 1.2, 1.3]}, "seebeck_mass_in_electron_masses": {"300 K": [2.7, 2.7, 2.8, 3.6], "600 K": [3.3, 3.3, 3.3, 3.5], "900 K": [3.3, 3.3, 3.3, 3.3]}, "highest_power_factor_over_relaxation_time_1e10_W_per_m_K2_s": {"300 K": 29, "600 K": 66, "900 K": 91}, "doping_at_that_power_factor_per_cm3": {"300 K": 7e+20, "600 K": 1e+21, "900 K": 1e+21}, "seebeck_coefficient_at_that_power_factor_microvolt_per_K": {"300 K": -120, "600 K": -164, "900 K": -204}, "gap_of_these_bands_eV": 2.39}, "structure": {"cell": {"a": 3.755, "c": 30.834}, "sites": [["Tb", "6c", 0, 0, 0.1146], ["H", "6c", 0, 0, 0.1867], ["H", "6c", 0, 0, 0.4544], ["Br", "6c", 0, 0, 0.2816]], "relaxed_in": "r²SCAN+rVV10", "starting_structure": "a calculated one from the Materials Project"}, "ground_state": {"method": "r²SCAN+rVV10", "program": "our DFT code", "energy_above_hull_meV_per_atom": 0, "magnetic_order_without_4f_moments": "none"}, "notes_on_the_results": {"notes": ["The bands are r²SCAN's, corrected by a fit to HSE06's own levels at 56 k-points. Near the edges the fit misses a point that is left out of it by about 1 meV, on average.", "The bands have a gap of 2.39 eV, against a gap of 2.02 eV in r²SCAN. The 4f electrons of Tb are held in the core. That leaves out their moments, which would scatter the carriers, and their levels, which may lie in the gap and trap them.", "Within 0.3 eV of their bottom, the conduction bands have minima at a point near k = (0.11, 0.1, 0.01) (6 valleys) and at a point near k = (0.31, 0.31, 1.5) (2 valleys, 0.08 eV higher). Here k is in the reciprocal axes of the conventional cell. Valleys with a barrier of under 15 meV between them count as one. Where two bands cross, the interpolation can make the crossing look like a valley.", "These bands leave out spin–orbit coupling, which our DFT code can't give with the PAW files that we made to hold 4f in the core. It would change the coefficient wherever it splits or moves a band's edge. In VASP's r²SCAN, the bands have a gap of 2.02 eV with it, and a gap of 2.03 eV without.", "The sums count the calculated bands' states within 1.2 eV of the band edges, with BoltzTraP2's limit on the Fermi function's argument (fd._FD_XMAX) set to 60. For the second set, our script finds the mean squared velocity at each energy in bins of 0.005 meV, on up to eight randomly shifted k-meshes.", "BoltzTraP2 interpolated the bands from 711 k-points that symmetry leaves distinct, and misses further points near the edges by about 2 meV. The crystal's lattice planes lie up to 10.3 Å apart, so each k-point near a band edge was put on a line of 12 across the zone, at right angles to those planes. As a check, the sums were repeated with lines of half as many, and with a Fourier series that is smoother from one line to the next, each time with other random shifts. That changes the given tables of Seebeck coefficients and conductivities by 1% or less, with a coefficient's size taken as at least 86 μV/K and at most 500.", "The highest power factor is sought among the dopings of 10¹⁷ to 10²¹ per cm³ that give the coefficient the carriers' own sign, and leave the Fermi level within 0.5 eV of the gap. At 600 and 900 K it is still rising at one of those limits."]}, "run_times": {"this_property": ["Our DFT code, r²SCAN single point, 2 runs (8 atoms): 5 s (100 k-points) and 8 s (432 k-points) on 4 vCPUs (Intel Xeon).", "Our DFT code, r²SCAN single point with band energies, 7 runs (8 atoms, 100 k-points): from 5 s (bands at 8 k-points) to 19 s (bands at 119 k-points) on 4 vCPUs (Intel Xeon), summing to 77 s.", "Gaussian-process model of a hybrid's correction to the bands, 3 runs: 1 to 2 s each on 4 vCPUs (Intel Xeon), summing to 5 s.", "Our DFT code, HSE06 single point with band energies, 2 runs (8 atoms, 49 k-points, light settings): 58 s (bands at 20 k-points) and 75 s (bands at 28 k-points) on 16 vCPUs (Intel Xeon).", "Our DFT code, r²SCAN single point with band energies, 2 runs (8 atoms, 100 k-points): 5 s (bands at 197 k-points) and 5 s (bands at 196 k-points) on 16 vCPUs (Intel Xeon).", "BoltzTraP2, band interpolation and Boltzmann transport, 3 runs (8 atoms, 5 bands): from 15 s (497 irreducible k-points) to 22 s (711 irreducible k-points) on 4 vCPUs (AMD EPYC), summing to 55 s.", "BoltzTraP2, band interpolation and search for valleys (8 atoms, 5 bands, 324 irreducible k-points): 5 s on 4 vCPUs (AMD EPYC).", "Together these used 48 vCPU-minutes."]}}